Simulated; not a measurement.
{"formula": "EuGdAuTe3", "space_group": "P2_1/m", "property": "relaxed structure and formation energy", "method": {"name": "r²SCAN+rVV10", "program": "dft"}, "notes": ["The hull is built from a list of measured and predicted phases of these elements, in the same method. Most of those were relaxed by a learned potential and then loosely by DFT, which in a few left the potential's cell as it was.", "In our tests the cohesive energies of 22 transition metals missed by 0.4 eV per atom on average, and a compound carries its elements' errors in proportion.", "A label such as Te1 counts that element's sites, in the structure's order.", "Our list of phases has no other structure of this formula, so none was compared.", "r²SCAN can make the volume of a compound of divalent Eu 5% too small."], "caution": "Some of these results are doubtful; see the notes after them.", "values": {"formation_energy_eV_per_atom": -1.353, "energy_above_hull_meV_per_atom": 5, "cohesive_energy_eV_per_atom": 4.35, "band_gap_eV": 0.0, "states_at_fermi_level_per_eV_per_atom": 0.17, "unenhanced_sommerfeld_coefficient_mJ_per_K2_per_mol_of_atoms": 0.41, "density_g_per_cm3": 8.13, "volume_Å3_per_atom": 30.26, "magnetic_order": "ferromagnetic", "kind_of_order_is_decided_in_this_method": false, "net_moment_μB_per_formula_unit": 14.0, "formation_energy_with_spin_orbit_eV_per_atom": -1.343, "band_gap_with_spin_orbit_eV": 0.0, "states_at_fermi_level_with_spin_orbit_per_eV_per_atom": null, "dimensions_of_bonding": 3, "is_polar": false, "nearest_neighbours_Å": {"Au–Te": 2.78, "Gd–Te": 3.05, "Eu–Te": 3.25}, "neighbours": {"Eu": "7 Te (2 at 3.25, 4 at 3.27 and 1 at 4.19 Å) and 3 Au (1 at 3.52 and 2 at 3.82 Å) [1 more Te at 4.33 Å]", "Gd": "6 Te at 3.05 to 3.15 Å and 2 Au at 3.51 Å [GdTe₆ octahedron, angles 85 to 100°]", "Au": "4 Te (1 at 2.78, 2 at 2.85 and 1 at 3.09 Å), 2 Au at 2.99 Å, 2 Gd at 3.51 Å and 1 Eu at 3.52 Å", "Te1": "1 Au at 2.78 Å, 2 Gd at 3.07 Å and 3 Eu (2 at 3.25 and 1 at 4.19 Å)", "Te2": "3 Gd (2 at 3.09 and 1 at 3.15 Å) and 2 Eu at 3.27 Å", "Te3": "3 Au (2 at 2.85 and 1 at 3.09 Å), 1 Gd at 3.05 Å and 2 Eu at 3.27 Å"}, "lowest_mixture_of_other_formulas": [{"formula": "EuTe", "space_group": "Fm-3m", "share_of_atoms": 0.333, "formation_energy_eV_per_atom": -1.973, "structure_is_from": "the Materials Project"}, {"formula": "Gd2Te5", "space_group": "Cmcm", "share_of_atoms": 0.292, "formation_energy_eV_per_atom": -1.224, "structure_is_by_analogy": true}, {"formula": "Gd2Te3", "space_group": "Pnma", "share_of_atoms": 0.208, "formation_energy_eV_per_atom": -1.648, "structure_is_from": "the Materials Project"}, {"formula": "Au", "share_of_atoms": 0.167}], "energy_above_that_mixture_meV_per_atom": 5}, "structure": {"cell": {"a": 8.476, "b": 4.328, "c": 10.177, "beta": 103.41}, "sites": [["Eu", "2e", 0.2086, 0.25, 0.2782], ["Gd", "2e", 0.6827, 0.25, 0.1699], ["Au", "2e", 0.0905, 0.25, 0.5872], ["Te", "2e", 0.0689, 0.25, 0.8557], ["Te", "2e", 0.5818, 0.25, 0.852], ["Te", "2e", 0.7195, 0.25, 0.4748]], "relaxed_in": "r²SCAN+rVV10", "before_relaxation": {"source": "a calculated one from the Open Quantum Materials Database", "space_group": "P2_1/m", "cell": {"a": 8.379, "b": 4.299, "c": 10.44, "beta": 105.29}, "sites": [["Eu", "2e", 0.2252, 0.25, 0.29], ["Gd", "2e", 0.6844, 0.25, 0.1696], ["Au", "2e", 0.0961, 0.25, 0.5937], ["Te", "2e", 0.0598, 0.25, 0.8504], ["Te", "2e", 0.5873, 0.25, 0.8576], ["Te", "2e", 0.7096, 0.25, 0.4681]]}}, "notes_on_the_results": {"notes": ["DFT reaches this structure both by itself and after a learned potential has taken the relaxation's first steps. No distortion of lower symmetry was looked for, except any that an order of spins or orbitals brings, so the crystal may be unstable against one.", "The values with spin–orbit coupling rest on a further run, with no atom moved and the spins started along c. All the others leave it out. The states vary steeply with energy near the Fermi level, so their average can be far from the density at that level itself.", "The states at the Fermi level are averaged over about 0.1 eV. Its bands overlap so little that this average may be what gives it most of them, so they and the Sommerfeld coefficient are only rough.", "Another state ties with parallel spins, which are shown by convention.", "Through its 7 Te, Eu shares faces with 2 Eu, edges with 2 Eu, 4 Gd and 3 Au, and corners with 6 Gd and 3 Au. Through its 6 Te, Gd shares edges with 4 Eu, 4 Gd and 2 Au, and corners with 6 Eu and 1 Au. Through its 4 Te, Au shares edges with 3 Eu, 2 Gd and 2 Au, and corners with 3 Eu, 1 Gd and 2 Au (Au–Te–Au 99°).", "The formation energy is relative to distorted bcc Eu (antiferromagnetic in r²SCAN+rVV10), ferromagnetic hcp Gd, fcc Au and trigonal Te.", "The magnetic order is undecided, since the lowest states are too close to rank with confidence.", "It has no gap, as the valence and conduction bands overlap, by at least 0.04 eV. r²SCAN puts europium's filled 4f states too high, which often closes a gap, and then makes its magnetic order unreliable. In that functional the crystal's electrons nearly fill whole bands, so the real one may well be a semiconductor.", "With spin–orbit coupling it has no gap, as the valence and conduction bands, of both spins together, touch. Without it there is none, as they overlap by at least 0.04 eV.", "r²SCAN+rVV10 can choose the wrong magnetic order in a metal."], "on_the_method": {"known_error": "On compounds with a large volume per atom in our tests, it missed measured formation enthalpies by 0.06 eV per atom and volumes by 1.7% on average. Its competing phases and elements may have used any of our builds. Put on one zero, their energies agreed within 0.13 meV per atom in nine of ten, but about one magnetic run in fifty ended in another state."}}, "run_times": {"relaxation_and_ground_state": ["The learned potential PET-OMat, first guess at the structure, which DFT may not use (12 atoms): 9 s on 4 vCPUs (AMD EPYC).", "r²SCAN+rVV10 single point, 2 runs (12 atoms, 30 k-points, spin-polarised): 31 s each on 4 vCPUs (Intel Xeon).", "r²SCAN+rVV10 single point, 30 runs (spin-polarised): from 15 s (12 atoms, 120 k-points, light settings) to 1.9 min (12 atoms, 240 k-points) on 16 vCPUs, summing to 26 min.", "r²SCAN+rVV10 relaxation, 3 runs (12 atoms, spin-polarised): from 39 s (48 k-points, 5 steps) to 1.7 min (120 k-points, 7 steps) on 16 vCPUs (Intel Xeon), summing to 3.2 min.", "r²SCAN+rVV10 single point with band energies, 3 runs (12 atoms, 240 k-points, spin-polarised): from 45 s (bands at 5 k-points) to 1.9 min (bands at 191 k-points) on 16 vCPUs (Intel Xeon), summing to 3.7 min.", "r²SCAN+rVV10 single point with density of states (12 atoms, 70 k-points, 560-point k-mesh for the density of states, spin-polarised): 39 s on 16 vCPUs (Intel Xeon).", "r²SCAN+rVV10+SOC single point with density of states (12 atoms, 70 k-points, 560-point k-mesh for the density of states): 3.6 min on 16 vCPUs (Intel Xeon).", "r²SCAN+rVV10+SOC single point with band energies (12 atoms, 70 k-points, bands at 20 k-points): 93 s on 16 vCPUs (Intel Xeon).", "Together these used 10 vCPU-hours."]}}